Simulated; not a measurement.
{"formula": "CaPd3Ti4O12", "space_group": "Im-3", "property": "band gap under pressure", "method": {"name": "r²SCAN, from cells of slightly less and more volume with the shape and atoms relaxed, at 0 K", "program": "dft", "known_error": "In our tests of r²SCAN on nine mostly stiff crystals without moments, the gap's dE/d ln V was on average 1.0 eV from the measured one and its dE/dP 7 meV per GPa, though a soft crystal's error per GPa can be many times that."}, "notes": ["The remaining notes are on the crystal's structure and ground state.", "The measured crystal that matches it was made under high pressure, and may be only metastable at normal pressure."], "caution": "The crystal's structure or ground state is in some doubt; see the notes after the results.", "structure": {"cell": {"a": 7.494}, "sites": [["Ca", "2a", 0, 0, 0], ["Pd", "6b", 0, 0.5, 0.5], ["Ti", "8c", 0.25, 0.25, 0.25], ["O", "24g", 0, 0.179, 0.2947]], "relaxed_in": "r²SCAN", "starting_structure": "a measured one from the Crystallography Open Database"}, "values": {"gap_slope_with_pressure_meV_per_GPa": 6.4, "gap_slope_with_log_volume_eV": -1.48, "least_direct_gap_slope_with_log_volume_eV": -1.48, "hydrostatic_bulk_modulus_GPa": 232}, "ground_state": {"method": "r²SCAN", "program": "dft", "energy_above_hull_meV_per_atom": 80, "band_gap_eV": 0.78, "magnetic_order": "none"}, "notes_on_the_results": {"notes": ["With 2% less and more volume (steps of 0.02 in ln V), and the shape and atoms relaxed, the pressure changes by +4.85 and −4.44 GPa, which is a bulk modulus of 232 GPa.", "The r²SCAN gap changes by +30 meV when squeezed and by −29 meV when stretched, so dE/d ln V is −1.48 eV and dE/dP is 6.4 meV per GPa.", "The gap stays direct, so the least direct gap has nearly the same slope.", "The remaining notes are on the crystal's structure and ground state.", "In our tests on compounds of Rh, Ir, Pd, Pt or Au with oxygen or a halogen, so narrow a gap in r²SCAN was typically 45 to 65% narrower than HSE06's, which may itself be too wide."]}, "run_times": {"this_property": ["r²SCAN relaxation in a fixed cell, 3 runs (20 atoms, 6×6×6 k-mesh): from 6 s (4 steps) to 9 s (3 steps) on 16 vCPUs (AMD EPYC), summing to 23 s.", "r²SCAN single point with band energies, 3 runs (20 atoms, 5×5×5 k-mesh, bands at 25 k-points): 9 to 10 s each on 4 vCPUs (AMD EPYC), summing to 29 s.", "Together these used 8.1 vCPU-minutes."]}}